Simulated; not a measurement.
{"formula": "YRh2In", "space_group": "P4/mmm", "property": "optical response and colour of a metal", "method": {"name": "r²SCAN", "program": "dft", "known_error": "In our tests on 21 metals, its reflectance near 633 nm missed the measured one by 4 percentage points in the median, but by 19 to 28 in copper, TiN and AuAl₂, and in an earlier test by 38 in VN."}, "notes": ["The spectrum is that of independent particles, without local fields or spin–orbit coupling. The free electrons' damping isn't calculated, but taken as 0.1 eV. The transitions between bands are smeared by 0.1 eV, and their lifetimes, which would smooth peaks and dips, are left out.", "A reflectance is a flat surface's at normal incidence, and the colour is that of its mirror reflection in daylight. They and ε are means over polarisations. The film is free-standing and has that mean ε, and the sunlight is AM1.5G. The sphere is far smaller than the wavelength, and a value for a range is a mean over photon energy.", "The lowest plasmon is taken as the first energy at which ε₁ rises through zero with an ε₂ under 2, or under 5 if that zero is sharp. The strongest peak of energy loss can lie far higher. Over 8 eV ε₁ often grazes zero, so the plasmon can be many eV wide, and another zero could have counted. Its energy hasn't been tested against measurement."], "structure": {"cell": {"a": 4.498, "c": 3.531}, "sites": [["Y", "1a", 0, 0, 0], ["Rh", "2e", 0, 0.5, 0.5], ["In", "1c", 0.5, 0.5, 0]], "relaxed_in": "r²SCAN", "starting_structure": "a calculated one from the Open Quantum Materials Database"}, "values": {"unscreened_plasma_energy_of_free_electrons_eV": 2.72, "least_unscreened_plasma_energy_over_polarisations_eV": 2.5, "polarisation_of_plasmon_and_onset": "along c", "lowest_plasmon_eV": 12.46, "interband_onset_eV": 0.47, "reflectance_percent": {"450 nm": 49, "550 nm": 58, "633 nm": 56, "650 nm": 56}, "permittivity_at_633_nm": {"ε1": 1.8, "ε2": 25}, "interband_ε2": {"0.5 eV": 14, "0.75 eV": 30, "1 eV": 48, "1.25 eV": 50, "1.5 eV": 28, "2 eV": 25, "3 eV": 9.2, "5 eV": 12}, "colour_CIELAB": {"L*": 80, "a*": -3, "b*": 8, "C*": 9}, "sunlight_absorbed_by_an_opaque_piece_percent": 43, "daylight_through_a_10_nm_film_percent": 21, "width_of_hyperbolic_range_eV": 0.0, "absorption_of_a_small_sphere_in_water_um2_per_um3": {"400 to 700 nm": 18, "700 to 1350 nm": 4.0}, "mean_interband_ε2_from_800_to_2500_nm": 37}, "ground_state": {"method": "r²SCAN", "program": "dft", "energy_above_hull_meV_per_atom": 0, "magnetic_order": "none"}, "notes_on_the_results": {"notes": ["The free electrons' plasma energy is 2.72 eV (2.5 across c and 3.1 along c). The plasmon is given for light polarised along c, where the crystal conducts best. That polarisation's ε₁ first rises through zero at 0.46 eV, but with an ε₂ of 10 that is too damped to count as a plasmon. The lowest zero that is sharp, or has little loss, is the plasmon at 12.46 eV.", "Up to 8 eV, the mean ε₂ of the transitions between bands has local peaks of 56 at 1.1 eV and 14 at 4.0 eV. For light polarised along c, the ε₂ of the transitions between bands first reaches 1 at 0.47 eV. A clear window, in which it stays under 1 just above the plasmon, is looked for only where the plasmon lies under 5 eV.", "Between 0.5 and 5 eV, a small sphere of it in water absorbs with its most prominent peak at 3.00 eV, where its cross-section for each volume is 29 μm² per μm³ and ε is 0.96 + 8.5i for the polarisation that absorbs most. By 5 eV that cross-section has risen further, to 46. The sphere's plasmon needs ε₁ near −3.5 and a small ε₂.", "From 2.00 eV to 2.41 eV, ε₁ is negative for one polarisation and positive for another, and that is the widest of several such stretches. But to count as hyperbolic it has to be larger in size than ε₂ in both, and no such range is 0.05 eV wide. Within that stretch it comes nearest at 2.06 eV, where ε is −2.4 + 25i across c and 2.5 + 25i along c."]}, "run_times": {"this_property": ["r²SCAN single point with independent-particle optics (4 atoms, 784 k-points, 392-point k-mesh for the optics, 67 bands, k·p interpolation between the k-points): 38 s on 4 vCPUs (AMD EPYC)."]}}